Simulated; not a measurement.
{"formula": "C8H6ClN3O", "space_group": "P-1", "property": "relaxed structure and formation energy", "method": {"name": "r²SCAN+rVV10", "program": "dft", "known_error": "On molecular and organic crystals with hydrogen in our tests, none with a Hubbard U, it put 14 formation energies 0.1 eV per atom below their measured enthalpies, and made volumes 5% too small, on average. Its competing phases and elements may have used any of our builds. Put on one zero, their energies agreed within 0.13 meV per atom in nine of ten, but about one magnetic run in fifty ended in another state."}, "notes": ["The hull is built from a list of measured and predicted phases of these elements, in the same method. Most of those were relaxed by a learned potential and then loosely by DFT, which in a few left the potential's cell as it was.", "The formation energy leaves out zero-point energy, which matters with so much hydrogen, and in our tests those of compounds rich in N–H bonds lay 0.06 to 0.19 eV per atom below their measured enthalpies.", "The cohesive energy is relative to free atoms, and not to free molecules.", "An organic compound can lie far above the hull and still keep, since its bonds change only over high barriers.", "The groups are judged by their atoms' distances, and leave out bonds to metals.", "A label such as C1 counts that element's sites, in the structure's order.", "The formation energy is relative to graphite, H₂ molecules, O₂ molecules, N₂ molecules and Cl₂ molecules.", "Our list of phases has no other structure of this formula, so none was compared.", "In a crystal of molecules, the gap in r²SCAN+rVV10 was typically 35 to 45% narrower than by G₀W₀ in our tests."], "values": {"formation_energy_eV_per_atom": -0.124, "energy_above_hull_meV_per_atom": 282, "cohesive_energy_eV_per_atom": 5.08, "band_gap_eV": 3.47, "gap_is_direct": false, "least_direct_gap_eV": 3.55, "density_g_per_cm3": 1.68, "volume_Å3_per_atom": 10.18, "magnetic_order": "none", "covalent_groups_of_non_metals_per_formula_unit": {"C8H6ClN3O": 1}, "dimensions_of_bonding": 0, "is_polar": false, "nearest_neighbours_Å": {"H–N": 1.03, "C–H": 1.08, "C–O": 1.24, "C–N": 1.3, "C–C": 1.38, "N–N": 1.38, "C–Cl": 1.74}, "neighbours": {"C1": "2 C at 1.39 and 1.40 Å and 1 N at 1.41 Å", "C2, C4, C6 and C7": "1 H at 1.08 Å and 2 C at 1.38 to 1.40 Å (C–C–C 119 to 120°)", "C3": "1 O at 1.24 Å and 2 N at 1.37 and 1.38 Å", "C5": "2 C at 1.38 and 1.39 Å (121° apart) and 1 Cl at 1.74 Å", "C8": "1 H at 1.08 Å and 2 N at 1.30 and 1.36 Å (N–C–N 112°)", "H1, H3, H4, H5 and H6": "1 C at 1.08 Å", "H2": "1 N at 1.03 Å, facing 1 O at 1.74 Å (N–H···O 170°)", "O": "1 C at 1.24 Å", "N1": "1 N at 1.38 Å and 2 C at 1.38 and 1.41 Å", "N2": "1 H at 1.03 Å and 2 C at 1.36 and 1.37 Å (C–N–C 108°)", "N3": "1 C at 1.30 Å and 1 N at 1.38 Å (C–N–N 105°)", "Cl": "1 C at 1.74 Å"}, "lowest_mixture_of_other_formulas": [{"formula": "C", "share_of_atoms": 0.401}, {"formula": "NH4Cl", "space_group": "P-43m", "share_of_atoms": 0.316, "formation_energy_eV_per_atom": -0.706, "structure_is_from": "the Materials Project"}, {"formula": "NH4HCO3", "space_group": "Pccn", "share_of_atoms": 0.132, "formation_energy_eV_per_atom": -0.965, "structure_is_from": "the Materials Project"}, {"formula": "N2", "space_group": "P4_2/mnm", "share_of_atoms": 0.079, "formation_energy_eV_per_atom": -0.047, "structure_is_from": "the Materials Project"}, {"formula": "NH4CH2O2N", "space_group": "Ibam", "share_of_atoms": 0.072, "formation_energy_eV_per_atom": -0.731, "structure_is_from": "the Materials Project"}], "energy_above_that_mixture_meV_per_atom": 282}, "measured": ["Measured at an unlisted temperature: a = 6.579 Å, b = 7.266 Å, c = 9.334 Å, α = 80.12°, β = 85.04° and γ = 70.24° (Kattimani et al., Acta Crystallographica E, 2014; COD 2239284). The relaxed volume is 6.5% smaller. In the measured cell, the relaxed fractional coordinates put every atom but H within 0.10 Å of its measured place, and every H within 0.22 Å. A measured place of H is often rough, above all where it was found with X-rays, which hardly see H and put it too near the atom that it is bonded to. One C atom's 2 nearest C in the measured crystal lie at a mean of 1.36 Å, and in the relaxed one the same atoms lie at a mean of 1.39 Å. Either the calculation or the measurement may be at fault, since published coordinates are often much less sure than the cell.", "Measured: volume 10.88 Å³/atom (296 K, diffraction)."], "structure": {"cell": {"a": 6.492, "b": 6.887, "c": 9.235, "alpha": 81.89, "beta": 86.67, "gamma": 71.15}, "sites": [["C", "2i", 0.0282, 0.2529, 0.4729], ["C", "2i", 0.044, 0.127, 0.7303], ["C", "2i", 0.0485, 0.3763, 0.2048], ["C", "2i", 0.1494, 0.1622, 0.599], ["C", "2i", 0.1814, 0.8198, 0.2663], ["C", "2i", 0.1978, 0.6952, 0.522], ["C", "2i", 0.3027, 0.7324, 0.3912], ["C", "2i", 0.4048, 0.3111, 0.2048], ["H", "2i", 0.1364, 0.0576, 0.8289], ["H", "2i", 0.2124, 0.4493, 0.0105], ["H", "2i", 0.2913, 0.6284, 0.6197], ["H", "2i", 0.3251, 0.1144, 0.5935], ["H", "2i", 0.4779, 0.6934, 0.3876], ["H", "2i", 0.433, 0.6946, 0.8331], ["O", "2i", 0.1435, 0.5705, 0.8335], ["N", "2i", 0.1365, 0.2914, 0.3409], ["N", "2i", 0.2254, 0.3877, 0.1197], ["N", "2i", 0.3589, 0.2505, 0.3388], ["Cl", "2i", 0.3169, 0.866, 0.1029]], "relaxed_in": "r²SCAN+rVV10", "before_relaxation": {"source": "a measured one from the Crystallography Open Database", "space_group": "P-1", "cell": {"a": 6.579, "b": 7.266, "c": 9.334, "alpha": 80.12, "beta": 85.04, "gamma": 70.24}, "sites": [["C", "2i", 0.0241, 0.2544, 0.4729], ["C", "2i", 0.0388, 0.124, 0.726], ["C", "2i", 0.0477, 0.3791, 0.2055], ["C", "2i", 0.1426, 0.1632, 0.5949], ["C", "2i", 0.1807, 0.8269, 0.2673], ["C", "2i", 0.196, 0.6983, 0.5188], ["C", "2i", 0.2983, 0.7396, 0.3872], ["C", "2i", 0.3967, 0.3216, 0.2034], ["H", "2i", 0.1183, 0.0645, 0.8092], ["H", "2i", 0.2196, 0.4413, 0.0291], ["H", "2i", 0.2767, 0.6385, 0.6014], ["H", "2i", 0.2924, 0.1278, 0.5894], ["H", "2i", 0.4479, 0.7073, 0.3814], ["H", "2i", 0.465, 0.6838, 0.8316], ["O", "2i", 0.142, 0.5703, 0.8311], ["N", "2i", 0.1322, 0.2968, 0.3395], ["N", "2i", 0.2213, 0.394, 0.1202], ["N", "2i", 0.3528, 0.2607, 0.3365], ["Cl", "2i", 0.313, 0.8797, 0.1033]]}}, "notes_on_the_results": {"notes": ["DFT reaches this structure both by itself and after a learned potential has taken the relaxation's first steps. No distortion of lower symmetry was looked for, except any that an order of spins or orbitals brings, so the crystal may be unstable against one.", "Its volume ends 6% smaller than in the measured structure from which it began. The calculation leaves out thermal and zero-point expansion.", "The strongest bonds, judged by their lengths, form separate C₈H₆ON₃Cl groups, and the shortest contact between those is H–O at 1.74 Å. Between atoms other than H it is O–N at 2.77 Å.", "No moments survive from a start with parallel spins.", "The band gap is indirect, from Γ to a point near k = (0.02, 0.48, 0.15). The least direct gap lies at a point near k = (−0.02, 0.39, 0.08). Here k is in the reciprocal axes of the conventional cell."]}, "run_times": {"relaxation_and_ground_state": ["The learned potential PET-MAD, first guess at the structure, which DFT may not use (38 atoms): 34 s on 4 vCPUs (AMD EPYC).", "r²SCAN+rVV10 single point, 2 runs (38 atoms, spin-polarised): 9 s (32 k-points) and 13 s (24 k-points) on 16 vCPUs (AMD EPYC).", "r²SCAN+rVV10 relaxation, 4 runs (38 atoms): from 8 s (32 k-points, 2 steps) to 27 s (24 k-points, 15 steps) on 16 vCPUs (AMD EPYC), summing to 66 s.", "r²SCAN+rVV10 single point with band energies, 3 runs (38 atoms, 32 k-points): from 10 s (bands at 45 k-points) to 20 s (bands at 103 k-points) on 16 vCPUs, summing to 42 s.", "Together these used 37 vCPU-minutes."]}}